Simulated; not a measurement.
{"formula": "AgInSnS4", "space_group": "Imma", "property": "lattice thermal conductivity", "of": {"temperature_K": 300}, "method": {"name": "the phonons' Boltzmann equation with three-phonon, four-phonon and isotope scattering, and wave-like tunnelling between branches, on forces from r²SCAN", "program": "The DFT code, phono3py 4.13 and FourPhonon 1.3, with our own scripts for the force constants", "known_error": "In our test of r²SCAN near 300 K on 44 crystals that are bonded in three dimensions, it lay typically 13% above single crystals' measured values and 50% above polycrystals', and one in ten was off by a factor of 2."}, "notes": ["The crystal is taken as perfectly ordered, and any mixing of its elements on one kind of site, as in a solid solution, would usually lower the conductivity, and greatly if their masses differ widely.", "The conductivity is a mean over directions, for the perfect lattice as it is at 0 K, whether or not that survives to this temperature.", "The force constants were fitted to the forces in 100 randomly displaced supercells, with Born charges found by perturbation theory with r²SCAN.", "The strongest bonds set the cubic forces' share, which says little of a loosely held atom.", "The carriers' medians are weighted by the heat that each mode carries, and that of the free path needn't be the product of the other two. These medians follow whichever modes still carry the heat, so more scattering can raise them.", "Branches are counted from the lowest at each wavevector.", "The phonons' mesh has 490 wavevectors, and a listed mode's share of the heat is that of all its equivalent wavevectors together. The modes nearest Γ also stand for the longer waves that the mesh misses, so their shares, and those of the lowest frequencies, depend on the mesh.", "Tunnelling between branches is in the conductivity, and is left out of the shares of the heat and of the medians.", "An element's sites are numbered in the order in which the structure lists them.", "Wavevectors q are in the reciprocal axes of the conventional cell.", "The values leave out spin–orbit coupling.", "The remaining notes are on the crystal's structure and ground state.", "r²SCAN puts Cu's and Ag's filled d levels too high, so such a compound's gap is typically 0.6 to 1.1 eV too narrow, and can close."], "values": {"conductivity_W_per_m_K": 2.2, "conductivity_by_axis_W_per_m_K": {"a": 2.3, "b": 1.9, "c": 2.5}, "isotopically_pure_conductivity_W_per_m_K": 2.2, "conductivity_in_100_nm_grains_W_per_m_K": 1.4, "conductivity_by_axis_within_one_100_nm_grain_W_per_m_K": {"a": 1.6, "b": 1.3, "c": 1.4}, "frequency_below_which_heat_is_carried_in_100_nm_grains_cm-1": {"50%": 42, "90%": 172}, "percent_of_heat_by_the_lowest_three_branches_in_100_nm_grains": 59, "lattice_thermal_diffusivity_mm2_per_s": 1.3, "isochoric_heat_capacity_MJ_per_m3_K": 1.69, "heat_carriers": {"median_free_path_nm": 58, "median_speed_km_per_s": 2.2, "median_lifetime_ps": 19, "percent_of_heat_capacity_that_carries_half_the_heat": 0.39}, "frequency_below_which_heat_is_carried_cm-1": {"50%": 29, "90%": 113}, "percent_of_heat_by_frequency_cm-1": {"0 to 20": 28, "20 to 40": 35, "40 to 60": 13, "60 to 80": 4, "80 to 100": 6, "100 to 120": 5, "120 to 140": 2, "140 to 160": 1, "160 to 180": 1, "180 to 200": 1, "over 200": 4}, "percent_of_heat_by_branch": {"1": 22, "2": 34, "3": 19, "4": 1, "5": 1, "6": 1, "7 to 42": 22}, "modes_that_carry_the_most_heat": [{"branch": 2, "at": "q = (0, 0, 1/5)", "equivalent_wavevectors": 2, "frequency_cm-1": 17, "speed_km_per_s": 2.6, "lifetime_ps": 180, "percent_of_heat": 5.7}, {"branch": 2, "at": "q = (1/7, 0, 0)", "equivalent_wavevectors": 2, "frequency_cm-1": 17, "speed_km_per_s": 2.7, "lifetime_ps": 120, "percent_of_heat": 4.2}, {"branch": 3, "at": "q = (0, 0, 1/5)", "equivalent_wavevectors": 2, "frequency_cm-1": 26, "speed_km_per_s": 4.1, "lifetime_ps": 40, "percent_of_heat": 3.2}, {"branch": 2, "at": "q = (0, 1/7, 0)", "equivalent_wavevectors": 2, "frequency_cm-1": 16, "speed_km_per_s": 2.5, "lifetime_ps": 100, "percent_of_heat": 3.2}, {"branch": 3, "at": "q = (0, 1/7, 0)", "equivalent_wavevectors": 2, "frequency_cm-1": 28, "speed_km_per_s": 4.3, "lifetime_ps": 35, "percent_of_heat": 3.2}, {"branch": 3, "at": "q = (1/7, 0, 1/5)", "equivalent_wavevectors": 4, "frequency_cm-1": 42, "speed_km_per_s": 4.3, "lifetime_ps": 21, "percent_of_heat": 3.2}, {"branch": 2, "at": "q = (0, 1/7, 1/5)", "equivalent_wavevectors": 4, "frequency_cm-1": 19, "speed_km_per_s": 2.2, "lifetime_ps": 82, "percent_of_heat": 3.1}, {"branch": 3, "at": "q = (1/7, 0, 0)", "equivalent_wavevectors": 2, "frequency_cm-1": 29, "speed_km_per_s": 4.4, "lifetime_ps": 33, "percent_of_heat": 3.1}], "heat_capacity_weighted_anharmonic_linewidth_percent_of_frequency": 3.0, "cubic_forces_at_classical_thermal_displacements_percent_of_harmonic": 19, "four_phonon_percent_of_heat_carrying_phonons_scattering": 10, "tunnelling_percent_of_conductivity": 9}, "structure": {"cell": {"a": 7.65, "b": 7.657, "c": 10.825}, "sites": [["Ag", "4e", 0, 0.25, 0.6177], ["In", "4a", 0, 0, 0], ["Sn", "4c", 0.25, 0.25, 0.25], ["S", "8h", 0, 0.0186, 0.2457], ["S", "8i", 0.2324, 0.25, 0.014]], "relaxed_in": "r²SCAN", "starting_structure": "a calculated one from the Materials Project"}, "ground_state": {"method": "r²SCAN", "program": "dft", "energy_above_hull_meV_per_atom": 0, "magnetic_order": "none"}, "notes_on_the_results": {"notes": ["The conductivity would be 11% higher without four-phonon scattering, and unchanged in the relaxation-time approximation.", "Our own correction for the longest sound waves, which phono3py's mesh samples poorly, gives 17% of the conductivity.", "The grains' walls are taken to scatter every phonon. The conductivity in grains includes 0.21 W/(m K) of tunnelling, which was calculated again with the walls' scattering added to the modes' widths. The values by axis within one grain include tunnelling.", "Tunnelling isn't calculated again for the mean values without four-phonon scattering and with one isotope of each element, but is held at 0.21 W/(m K).", "By the fitted force constants, the lowest optical mode at Γ is 56 cm⁻¹, with 67% of its kinetic energy on In, 19% on Sn and 13% on S (11% on S1); and the lowest mode of the waves that double the cell, at q = (1/2, 0, 1/2), is 34 cm⁻¹, moving the atoms mostly along b, with 35% of its kinetic energy on In, 35% on Ag, 18% on S (12% on S2) and 11% on Sn. Under 40 cm⁻¹ the fit can be off by tens of cm⁻¹, and can hide a weak instability. A mode can be low because its atoms are heavy, so these shares needn't show which atom is held most loosely.", "A separate calculation of its harmonic spectrum, by frozen waves, found no imaginary mode at its own wavevectors."]}, "run_times": {"this_property": ["Drawing of randomly displaced supercells: 1 s on 4 vCPUs (AMD EPYC).", "r²SCAN single point, 104 runs: from 7 s (42 atoms, 9 k-points) to 29 s (70 atoms, 12 k-points) on 16 vCPUs, summing to 27 min.", "r²SCAN DFPT permittivity and Born charges with their ground state (14 atoms, 4×4×4 k-mesh, 6×6×6 k-mesh for the density and further k-points of its own for the field's response): 85 s on 16 vCPUs (AMD EPYC).", "phono3py and FourPhonon, phonon Boltzmann transport with three-phonon scattering and randomly sampled four-phonon processes, after a fit of force constants to given forces (14 atoms, 490 three-phonon q-points): 4.1 min on 16 vCPUs (AMD EPYC).", "Together these used 8.8 vCPU-hours."]}}